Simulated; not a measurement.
{"formula": "Sc2TeS2", "space_group": "Immm", "property": "band gap under pressure", "method": {"name": "r²SCAN+rVV10, from cells of slightly less and more volume with the shape and atoms relaxed, at 0 K", "program": "dft", "known_error": "In our tests of r²SCAN on nine mostly stiff crystals without moments, the gap's dE/d ln V was on average 1.0 eV from the measured one and its dE/dP 7 meV per GPa, though a soft crystal's error per GPa can be many times that."}, "notes": ["The slopes leave out spin–orbit coupling, which can change them.", "The remaining notes are on the crystal's structure and ground state.", "Without spin–orbit coupling, a narrow gap in r²SCAN+rVV10 of a compound of Sb, Te, Hg or Tl can be too wide as well as too narrow."], "values": {"gap_slope_with_pressure_meV_per_GPa": -85.4, "gap_slope_with_log_volume_eV": 4.64, "least_direct_gap_slope_with_log_volume_eV": 1.61, "hydrostatic_bulk_modulus_GPa": 54.4}, "structure": {"cell": {"a": 3.9, "b": 5.079, "c": 12.531}, "sites": [["Sc", "4i", 0, 0, 0.1707], ["Te", "2b", 0, 0.5, 0.5], ["S", "4j", 0.5, 0, 0.3044]], "relaxed_in": "r²SCAN+rVV10", "starting_structure": "a calculated one, made by putting other elements into a structure from the Materials Project or the Crystallography Open Database and relaxing it with the learned potential PET-OMat"}, "ground_state": {"method": "r²SCAN+rVV10", "program": "dft", "energy_above_hull_meV_per_atom": 25, "band_gap_eV": 1.04, "band_gap_with_spin_orbit_eV": 0.96, "magnetic_order": "none"}, "notes_on_the_results": {"notes": ["With 2% less and more volume (steps of 0.02 in ln V), and the shape and atoms relaxed, the pressure changes by +1.12 and −1.05 GPa, which is a bulk modulus of 54.4 GPa. Each 1% of volume changes a by 0.30%, b by 0.19% and c by 0.51%.", "The r²SCAN+rVV10 gap changes by −96 meV when squeezed and by +90 meV when stretched, so dE/d ln V is 4.64 eV and dE/dP is −85.4 meV per GPa.", "The least direct gap changes by −35 meV when squeezed and by +30 meV when stretched, so its dE/d ln V is 1.61 eV and its dE/dP is −29.7 meV per GPa."]}, "run_times": {"this_property": ["r²SCAN+rVV10 relaxation in a fixed cell, 6 runs (5 atoms, 320 k-points): from 6 s to 8 s (both of those: 3 steps) on 16 vCPUs (AMD EPYC), summing to 42 s.", "r²SCAN+rVV10 single point with band energies, 3 runs (5 atoms, 72 k-points): from 8 s (bands at 48 k-points) to 9 s (bands at 45 k-points) on 4 vCPUs, summing to 25 s.", "Together these used 13 vCPU-minutes."]}}